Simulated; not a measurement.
{"formula": "KPaSb2", "space_group": "R-3m", "property": "refractive index and optical absorption", "method": {"name": "r²SCAN+rVV10 by independent particles, moved to HSE06's gap, without excitons, local fields, phonons or spin–orbit coupling", "program": "dft", "known_error": "In our tests on 54 crystals with direct gaps over 1.2 eV, it missed the refractive index measured below the gap by 3% on average, while Abbe numbers were about a quarter too high, and absorption near the edge was often only half the measured."}, "notes": ["If p, d or f levels of Pa and Sb form a band edge, spin–orbit coupling mixes them, which can brighten a weak or forbidden transition, though not one that parity forbids. r²SCAN+rVV10 misplaces the f levels of Pa, so the transitions from or to them are unreliable.", "The onsets share the error of HSE06's gap. In our three tests on gaps that end in an empty f level, HSE06 without spin–orbit coupling lay 0 to 1.1 eV above the measured optical gap.", "Coordinates of k are in the reciprocal axes of the conventional cell.", "The remaining notes are on the crystal's structure and ground state.", "Few compounds of Pa have been made, so a missing competing phase is likelier than usual.", "Without spin–orbit coupling, a narrow gap in r²SCAN+rVV10 of a compound of Sb, Te, Hg or Tl can be too wide as well as too narrow.", "With spin–orbit coupling a gap in r²SCAN+rVV10 is usually too narrow, so it needn't be nearer the real one than the gap without."], "caution": "Some of these results are doubtful; see the notes after them.", "structure": {"cell": {"a": 4.522, "c": 24.03}, "sites": [["K", "3a", 0, 0, 0], ["Pa", "3b", 0, 0, 0.5], ["Sb", "6c", 0, 0, 0.2329]], "relaxed_in": "r²SCAN+rVV10", "starting_structure": "a calculated one from the Alexandria database"}, "values": {"refractive_index_at_long_wavelengths": 3.36, "electronic_permittivity": 11.3, "refractive_index_at_589_nm": 3.04, "refractive_index_at_589_nm_by_polarisation": {"across c": 3.01, "along c": 3.23}, "birefringence_at_long_wavelengths": 0.868, "birefringence_at_589_nm": 0.219, "abbe_number": null, "onset_of_direct_absorption_at_1_per_μm_eV": 1.61, "onset_above_band_gap_eV": 0.22, "onset_of_direct_absorption_at_10_per_μm_eV": 1.73, "direct_absorption_at_589_nm_per_μm": 24, "efficiency_of_an_ideal_solar_cell_0.5_μm_thick_by_direct_absorption_percent": 25.1}, "ground_state": {"method": "r²SCAN+rVV10", "program": "dft", "energy_above_hull_meV_per_atom": 15, "magnetic_order": "none"}, "notes_on_the_results": {"notes": ["Every transition is moved up by 0.57 eV, which makes the least direct gap 1.61 eV, as in HSE06. The band gap in HSE06 is 1.39 eV, and without phonons nothing is absorbed between the two.", "The transition across r²SCAN+rVV10's least direct gap, at a point near k = (0.19, 0.18, 1.43), is weak: its Kane energy 2|p|²/m is 0.05 eV, as a mean over polarisations (0.07 across c and 0.00 along c). No transition at that point up to 3.0 eV higher has a mean Kane energy of 1 eV.", "Up to 9 eV, the mean ε₂, smoothed by 0.1 eV, has 5 peaks, of which the lowest in energy and the most prominent are 18 at 1.9 eV, 18 at 2.7 eV, 8.0 at 4.7 eV and 7.9 at 6.0 eV.", "Light of 589 nm lies above the direct gap, so the index there is the real part of a complex one, which we haven't tested and which can change fast with the wavelength. The mean index doesn't rise from 656 nm to 486, where it is 4.32 and 3.74, so it has no Abbe number.", "Sunlight (AM1.5G) offers 33.1 mA/cm² above the band gap of 1.39 eV, of which a film 500 nm thick on a mirror, with no reflection at its front, absorbs 25.0 by direct transitions. With only the radiative loss of a perfect absorber with that gap, a film's efficiency would be 25.1%.", "Spin–orbit coupling, which is left out, narrows the least direct gap by 0.08 eV, and may move the onsets by as much."]}, "run_times": {"this_property": ["HSE06 single point with band energies (4 atoms, 108 k-points, bands at 7 k-points): 62 s on 16 vCPUs (Intel Xeon).", "r²SCAN+rVV10 single point with independent-particle optics (4 atoms, 256 k-points, 63 bands, k·p interpolation between the k-points): 33 s on 4 vCPUs (Intel Xeon).", "r²SCAN+rVV10 single point with independent-particle optics (4 atoms, 256 k-points, 1 k-point for the optics, 20 empty bands): 22 s on 4 vCPUs (Intel Xeon).", "Together these used 20 vCPU-minutes."]}}